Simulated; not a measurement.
{"formula": "BaCuSF", "space_group": "P4/nmm", "property": "Bader charges", "method": {"name": "r²SCAN, with Bader's analysis of the density", "program": "our DFT code", "known_error": "In our tests on over 100 crystals, our DFT code's and VASP's mean charges of an element differed by 0.01 e in the median, and by about 0.3 e at most, in perchlorates, where our DFT code's match a calculation with all the electrons."}, "notes": ["A Bader charge is not an oxidation state: in a salt it's usually smaller, and in an alloy it also counts how the atoms share the space.", "Our own script averages the atoms' charges, and gives any maximum of the density on a bond between two like atoms of a non-metal or metalloid to those atoms.", "The remaining notes are on the crystal's structure and ground state.", "r²SCAN puts Cu's and Ag's filled d levels too high, so such a compound's gap is typically 0.6 to 1.1 eV too narrow, and can close."], "values": {"mean_charges_e": {"Ba": 1.57, "Cu": 0.44, "S": -1.16, "F": -0.85}, "mean_basin_volumes_Å3": {"Ba": 23.6, "Cu": 13.1, "S": 24.8, "F": 14.4}}, "structure": {"origin_choice": 2, "cell": {"a": 4.091, "c": 9.074}, "sites": [["Ba", "2c", 0.25, 0.25, 0.3209], ["Cu", "2a", 0.75, 0.25, 0], ["S", "2c", 0.25, 0.25, 0.8568], ["F", "2b", 0.75, 0.25, 0.5]], "relaxed_in": "r²SCAN", "starting_structure": "a calculated one from the Materials Project"}, "ground_state": {"method": "r²SCAN", "program": "our DFT code", "energy_above_hull_meV_per_atom": 0, "magnetic_order": "none"}, "run_times": {"this_property": ["Our DFT code, r²SCAN single point with Bader charges (8 atoms, 256 k-points): 8 s on 4 vCPUs (AMD EPYC)."]}}